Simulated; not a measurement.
{"fragment": "I", "formula": "I", "face": "Pt(111)", "about": "Part of a network of reactions for the thermal atomic layer deposition of Pt on itself. The slab was cut from the crystal at rev-vdW-DF2's lattice (a = 3.954 Å), and is 6.8 Å thick, with its lowest 50% of atoms held. In rev-vdW-DF2's tests of this slab with Cl, CO and an adatom, a finer k-mesh than the energies' moved an energy of adsorption by up to 0.02 eV (1.5%), a wider cell (where the site was the same) by 0.03 eV (1.7%), and more held layers by 0.04 eV (2.7%), where the percentages are of those energies' mean size.", "method": "Plane-wave PAW DFT. rev-vdW-DF2 made the structures and vibrations, from starts that learned potentials proposed, and r²SCAN+rVV10, optB88-vdW and RPBE are single points on those structures. optB88-vdW is close kin to rev-vdW-DF2, so their agreement shows little, and RPBE has no dispersion, so it binds large fragments too weakly. A star marks what is adsorbed. Each fragment is alone in its cell on a clean face, where a film that grows is crowded and rough. Energies are electronic, with no zero-point energy unless they say so. The slab is Pt76, with its lowest 38 atoms held, in a cell of 1.29 nm² by 22.5 Å, with a dipole correction. Its k-mesh is 2×2 shifted for structures and 3×3 shifted for energies, which are extrapolated from a Gaussian smearing of 0.2 eV. Each energy had a search for lower electronic states. rev-vdW-DF2's also tested for a magnet, and the other methods have spin only where it found one. Free molecules and solids were relaxed in rev-vdW-DF2 too, in cells and meshes of their own, and each method has one cutoff for them and the slab. Atoms count as bonded within 1.22 times the sum of their covalent radii plus 0.1 Å, and hollows of different stacking aren't told apart. Wavenumbers are with the slab held still, so by the reduced mass the stretch of a bond to one of its atoms is too low, by up to about half where that atom is much the lighter.", "search": "The learned potential PET-MAD relaxed 32 starts, which were made by docking it at random sites. Another learned potential relaxed 48 more starts. DFT relaxed 2 of the proposed structures.", "known_errors": ["Against 9 binding energies of H, O and small molecules on Ru, Rh and Ir, derived from measurements, the mean absolute error was 0.33 eV (29% of the mean size) in rev-vdW-DF2, 0.49 (43%) in r²SCAN+rVV10, 0.33 (29%) in optB88-vdW and 0.29 (25%) in RPBE. In rev-vdW-DF2, all of them were too strong. RPBE's error is mostly that of NH₃ and two alkanes, which it binds too weakly or not at all. In rev-vdW-DF2, 7 differences between them of over 0.2 eV (0.61 on average) were 25% off, and 100% had the right sign. So rev-vdW-DF2 missed our pass mark (0.2 eV and 25%, with differences under 50% off and 85% right in sign). Trends between faces are barely tested. No measured case had a halogen, a precursor or a large ligand, or was on Mo or a compound.", "A random 75 early fragments were searched again, about three times as hard and from another seed. In rev-vdW-DF2 that found a state over 0.1 eV lower (3% of a mean formation energy) in 6 of them, by at most 0.8 eV. The larger ones among them had had about 50 to 65 starts on PET-MAD, where later ones have 112."], "adsorption_energy_eV": {"reaction": "I(g) → I*", "unpaired_electrons_in_the_gas": 1, "rev-vdW-DF2": -2.99, "r²SCAN+rVV10": -3.25, "optB88-vdW": -2.88, "RPBE": -2.19, "range": "1.06 eV, 37% of their mean size (0.37 eV without RPBE)", "signs": "agree"}, "formation_energy_eV": {"reaction": "HI(g) → I* + 0.5 H2(g)", "rev-vdW-DF2": -1.86, "r²SCAN+rVV10": -2.16, "optB88-vdW": -1.8, "RPBE": -1.15, "range": "1.01 eV, 58% of their mean size (0.36 eV without RPBE)", "signs": "agree"}, "desorption": {"about": "Whole, by detailed balance with an ideal gas, assuming that every collision sticks with no barrier, on 15 sites a nm². It may react sooner. The adsorbate's atoms vibrate harmonically on a rigid slab, with imaginary modes and those under 50 cm⁻¹ raised to that, which understates the entropy of what is loosely bound.", "°C": [200, 300, 400], "rev-vdW-DF2_zero_point_change_on_adsorbing_eV": 0.02, "free_energy_of_adsorption_at_10_Pa_eV": {"rev-vdW-DF2": [-1.97, -1.76, -1.55], "r²SCAN+rVV10": [-2.23, -2.02, -1.81], "optB88-vdW": [-1.86, -1.65, -1.44], "RPBE": [-1.17, -0.96, -0.75]}, "log10_rate_constant_per_s": {"rev-vdW-DF2": [-17.1, -11.6, -7.8], "r²SCAN+rVV10": [-19.9, -13.9, -9.8], "optB88-vdW": [-16.0, -10.7, -7.0], "RPBE": [-8.6, -4.6, -1.8], "range": [11.3, 9.3, 8.0], "range_without_RPBE": [3.9, 3.2, 2.8]}}, "in_rev-vdW-DF2": {"bonded": "I to 3 Pt", "bonds_to_the_slab_Å": {"I1–Pt(s)": [2.67, 2.68, 2.69]}, "bader_charge_e": 0.18, "work_function_eV": {"clean": 5.95, "with_it": 5.51}, "d_band_centre_of_the_bonded_atoms_when_clean_eV": -2.18, "largest_move_of_a_slab_atom_Å": 0.14, "wavenumbers_cm-1": "75 76 124", "poses_and_their_eV_above_it_on_the_structures_mesh": [["I to 3 Pt", 0.0], ["I to 3 Pt", 0.17]], "structure_Å": "I1 0.00 0.00 2.05; Pt(s) -0.68 -1.60 0.02; Pt(s) -1.03 1.41 0.02; Pt(s) 1.74 0.21 0.02"}, "run_times": ["a search for a fragment's poses with the learned potential PET-MAD (77 atoms): 65 s on 16 vCPUs (AMD EPYC).", "relaxations with a learned potential, and not DFT (77 atoms): 2 s on one shared H100.", "rev-vdW-DF2 relaxation of a slab, 3 runs (76 to 77 atoms): 85 to 136 s each on 16 vCPUs (Intel Xeon).", "rev-vdW-DF2 single point on a slab, with a search for lower electronic states, 3 runs (76 to 77 atoms): 46 to 541 s each on 16 vCPUs (AMD EPYC, Intel Xeon).", "r²SCAN+rVV10 single point on a slab, with a search for lower electronic states, 2 runs (76 to 77 atoms): 208 to 529 s each on 16 vCPUs (AMD EPYC, Intel Xeon).", "optB88-vdW single point on a slab, with a search for lower electronic states, 2 runs (76 to 77 atoms): 71 to 142 s each on 16 vCPUs (AMD EPYC, Intel Xeon).", "RPBE single point on a slab, with a search for lower electronic states, 2 runs (76 to 77 atoms): 60 to 78 s each on 16 vCPUs (AMD EPYC).", "rev-vdW-DF2 force constants of an adsorbate by finite differences in the DFT code (77 atoms): 209 s on 16 vCPUs (Intel Xeon)."]}